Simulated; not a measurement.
{"formula": "K4CeDy3S8", "space_group": "R-3m", "property": "relaxed structure and formation energy", "method": {"name": "r²SCAN+rVV10", "program": "our DFT code", "known_error": "On compounds with a large volume per atom in our tests, it missed measured formation enthalpies by 0.06 eV per atom and volumes by 1.7% on average. Its competing phases and elements may have used any of our builds. Put on one zero, their energies agreed within 0.13 meV per atom in nine of ten, but about one magnetic run in fifty ended in another state."}, "notes": ["A learned potential took the relaxation's first steps, and DFT finished it. No distortion of lower symmetry was looked for, except any that an order of spins or orbitals brings, so the crystal may be unstable against one.", "The hull is built from a list of measured and predicted phases of these elements, in the same method. Most of those were relaxed by a learned potential and then loosely by DFT, which in a few left the potential's cell as it was.", "A label such as K1 counts that element's sites, in the structure's order.", "The formation energy is relative to bcc K, fcc Ce, hcp Dy (taken without spin, though weak 5d moments would lower that metal by about 20 meV per atom in r²SCAN with 4f frozen) and orthorhombic S₈.", "Our list of phases has no other structure of this formula, so none was compared.", "Dy is calculated as trivalent, with its 4f electrons held in the core, so their moment and levels are left out. Its PAW file is pslibrary's, regenerated with an added f projector that was set by agreement with VASP.", "Holding 4f in the core leaves false steps in formation energy from one lanthanide to the next. The energy above the hull mostly cancels these steps. r²SCAN leaves the 4f electron of trivalent Ce at the Fermi level, which can make an insulator a metal. A partly filled 4f shell has several states in r²SCAN, and a calculation can end in one that is up to 0.1 eV per atom above the lowest. A frozen 4f shell overstates the lanthanides' contraction. In our r²SCAN tests against measured cells, insulators' volumes were typically 2% too large with Pr or Nd and 1 to 2% too small with Dy to Tm, against 0.5% too large with Y, La or Lu.", "Beside the open 4f shell of trivalent Ce, Eu or Yb, the gap in r²SCAN+rVV10 usually opens at the 4f levels, and was 4 to 8 times too narrow in our tests on five oxides.", "r²SCAN+rVV10 can choose the wrong magnetic order, or give one to a crystal that really has none.", "The moment on Ce is the spin alone, without the orbital moment, which opposes the spin and is usually larger."], "caution": "Some of these results are doubtful; see the notes after them.", "values": {"formation_energy_eV_per_atom": -2.185, "energy_above_hull_meV_per_atom": 6, "band_gap_eV": 0.66, "density_g_per_cm3": 4.15, "volume_Å3_per_atom": 26.01, "magnetic_order_without_the_4f_moments_of_Dy": "ferromagnetic", "kind_of_order_is_decided_in_this_method": false, "net_moment_without_the_4f_moments_of_Dy_μB_per_formula_unit": 1.0, "dimensions_of_bonding": 3, "is_polar": false, "nearest_neighbours_Å": {"Dy–S": 2.76, "Ce–S": 2.84, "K–S": 3.13}, "neighbours": {"K1": "6 S at 3.13 Å [KS₆ octahedron, angles 78 to 102°]", "K2": "6 S (2 at 3.19 and 4 at 3.20 Å) [KS₆ octahedron, angles 79 to 101°]", "Ce": "6 S at 2.84 Å [CeS₆ octahedron, angles 85 to 95°]", "Dy": "6 S (4 at 2.76 and 2 at 2.77 Å) [DyS₆ octahedron, angles 85 to 95°]", "S1": "3 Dy at 2.77 Å and 3 K at 3.19 Å", "S2": "2 Dy at 2.76 Å, 1 Ce at 2.84 Å and 3 K (1 at 3.13 and 2 at 3.20 Å)"}, "lowest_mixture_of_other_formulas": [{"formula": "KDyS2", "space_group": "R-3m", "share_of_atoms": 0.75, "formation_energy_eV_per_atom": -2.206, "structure_is_from": "the Materials Project"}, {"formula": "KCeS2", "space_group": "R-3m", "share_of_atoms": 0.25, "formation_energy_eV_per_atom": -2.144, "structure_is_from": "the Materials Project"}], "energy_above_that_mixture_meV_per_atom": 6}, "structure": {"cell": {"a": 8.133, "c": 21.796}, "sites": [["K", "3a", 0, 0, 0], ["K", "9e", 0.5, 0, 0], ["Ce", "3b", 0, 0, 0.5], ["Dy", "9d", 0.5, 0, 0.5], ["S", "6c", 0, 0, 0.2344], ["S", "18h", 0.1621, 0.8379, 0.0979]], "relaxed_in": "r²SCAN+rVV10", "before_relaxation": {"source": "a calculated one from the Alexandria database", "space_group": "R-3m", "cell": {"a": 8.193, "c": 22.092}, "sites": [["K", "3a", 0, 0, 0], ["K", "9e", 0.5, 0, 0], ["Ce", "3b", 0, 0, 0.5], ["Dy", "9d", 0.5, 0, 0.5], ["S", "6c", 0, 0, 0.2337], ["S", "18h", 0.1629, 0.8371, 0.0989]]}}, "notes_on_the_results": {"notes": ["Another state ties with parallel spins, which are shown by convention.", "Through its 6 S, Ce shares edges with 6 Dy. Through its 6 S, Dy shares edges with 2 Ce and 4 Dy. That count leaves out K.", "The magnetic order is undecided, since the lowest states are too close to rank with confidence.", "Whether the band gap is direct is left open, since the calculated cell is nearly 4 copies of a smaller one, whose bands it folds together."]}, "run_times": {"relaxation_and_ground_state": ["The learned potential PET-OMat, first guess at the structure, which DFT may not use (16 atoms): 12 s on 4 vCPUs (AMD EPYC).", "Our DFT code, r²SCAN+rVV10 single point, 3 runs (16 atoms, 3×3×3 k-mesh): from 5 s (light settings) to 17 s (spin-polarised) on 4 vCPUs (AMD EPYC), summing to 29 s.", "Our DFT code, r²SCAN+rVV10 single point (32 atoms, 32 k-points, spin-polarised, light settings): 32 s on 16 vCPUs (Intel Xeon).", "Our DFT code, r²SCAN+rVV10 relaxation (16 atoms, 4×4×4 k-mesh, spin-polarised, 6 steps): 50 s on 16 vCPUs (AMD EPYC).", "Our DFT code, r²SCAN+rVV10 single point, 6 runs (spin-polarised): from 11 s (16 atoms, 4×4×4 k-mesh, light settings) to 35 s (32 atoms, 64 k-points) on 16 vCPUs (AMD EPYC), summing to 2.0 min.", "Our DFT code, r²SCAN+rVV10 single point (16 atoms, 50 k-points, spin-polarised, light settings): 21 s on 4 vCPUs (AMD EPYC).", "Our DFT code, r²SCAN+rVV10 single point with band energies, 2 runs (16 atoms, 128 k-points, spin-polarised): 20 s (bands at 18 k-points) and 22 s (bands at 50 k-points) on 16 vCPUs (AMD EPYC).", "Together these used 69 vCPU-minutes."]}}